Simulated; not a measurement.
{"formula": "C15H18ClNO2", "space_group": "P2_1", "property": "Bader charges", "method": {"name": "r²SCAN+rVV10, with Bader's analysis of the density", "program": "our DFT code", "known_error": "In our tests on over 100 crystals, our DFT code's and VASP's mean charges of an element differed by 0.01 e in the median, and by about 0.3 e at most, in perchlorates, where our DFT code's match a calculation with all the electrons."}, "notes": ["Sites are numbered by element in the order of the structure's list, and are given only where an element's atoms differ by 0.05 e or more.", "A Bader charge is not an oxidation state: in a salt it's usually smaller, and in an alloy it also counts how the atoms share the space.", "Our own script averages the atoms' charges, and gives any maximum of the density on a bond between two like atoms of a non-metal or metalloid to those atoms.", "The remaining notes are on the crystal's structure and ground state.", "In a crystal of molecules, the gap in r²SCAN+rVV10 was typically 35 to 45% narrower than by G₀W₀ in our tests."], "values": {"mean_charges_e": {"C": 0.16, "H": 0.08, "O": -1.28, "N": -1.08, "Cl": -0.28}, "charges_of_unlike_sites_e": {"C1": -0.01, "C2": -0.03, "C3": 0.0, "C4": 1.74, "C5": -0.04, "C6": 0.04, "C7": -0.01, "C8": 0.0, "C9": 0.0, "C10": 0.24, "C11": 0.01, "C12": 0.28, "C13": 0.23, "C14": -0.01, "C15": -0.02, "H1": 0.06, "H2": 0.02, "H3": 0.07, "H4": 0.06, "H5": 0.53, "H6": 0.12, "H7": 0.02, "H8": 0.06, "H9": 0.01, "H10": 0.1, "H11": 0.09, "H12": 0.09, "H13": 0.03, "H14": 0.05, "H15": 0.06, "H16": 0.01, "H17": 0.07, "H18": 0.03}, "mean_basin_volumes_Å3": {"C": 8.9, "H": 5.9, "O": 17.1, "N": 8.5, "Cl": 29.3}}, "structure": {"cell": {"a": 8.203, "b": 6.334, "c": 12.419, "beta": 100.5}, "sites": [["C", "2a", 0.0172, 0, 0.1871], ["C", "2a", 0.0722, 0.1016, 0.1003], ["C", "2a", 0.0793, 0.8012, 0.7031], ["C", "2a", 0.0772, 0.2776, 0.3864], ["C", "2a", 0.0942, 0.8118, 0.226], ["C", "2a", 0.1254, 0.5926, 0.7672], ["C", "2a", 0.1979, 0.0169, 0.0525], ["C", "2a", 0.2074, 0.4352, 0.7002], ["C", "2a", 0.2185, 0.7222, 0.1783], ["C", "2a", 0.2279, 0.8769, 0.6539], ["C", "2a", 0.2687, 0.8262, 0.0919], ["C", "2a", 0.3426, 0.5393, 0.6494], ["C", "2a", 0.3625, 0.7855, 0.4954], ["C", "2a", 0.392, 0.8852, 0.7352], ["C", "2a", 0.4689, 0.6626, 0.7324], ["H", "2a", 0.0151, 0.2487, 0.0684], ["H", "2a", 0.0535, 0.9211, 0.7609], ["H", "2a", 0.0585, 0.7288, 0.2943], ["H", "2a", 0.1179, 0.3657, 0.6339], ["H", "2a", 0.1403, 0.6616, 0.5344], ["H", "2a", 0.1968, 0.0217, 0.6075], ["H", "2a", 0.2185, 0.6372, 0.8385], ["H", "2a", 0.2387, 0.0969, -0.015], ["H", "2a", 0.2633, 0.3069, 0.7536], ["H", "2a", 0.2715, 0.5721, 0.2084], ["H", "2a", 0.3064, 0.9298, 0.4576], ["H", "2a", 0.3618, 0.6626, 0.434], ["H", "2a", 0.3723, 0.9287, 0.8168], ["H", "2a", 0.3969, 0.4256, 0.6004], ["H", "2a", 0.4102, 0.1711, 0.2922], ["H", "2a", 0.4732, 1.0047, 0.7098], ["H", "2a", 0.4886, 0.8154, 0.5386], ["H", "2a", 0.4858, 0.5851, 0.8119], ["O", "2a", 0.0602, 0.1655, 0.4688], ["O", "2a", 0.2078, 0.3655, 0.3727], ["N", "2a", 0.2603, 0.7096, 0.5741], ["Cl", "2a", 0.4242, 0.7145, 0.0317]], "relaxed_in": "r²SCAN+rVV10", "starting_structure": "a measured one from the Crystallography Open Database"}, "ground_state": {"method": "r²SCAN+rVV10", "program": "our DFT code", "energy_above_hull_meV_per_atom": 174, "magnetic_order": "none"}, "notes_on_the_results": {"notes": ["The remaining notes are on the crystal's structure and ground state.", "Its volume ends 5% smaller than in the measured structure from which it began. The calculation leaves out thermal and zero-point expansion."]}, "run_times": {"this_property": ["Our DFT code, r²SCAN+rVV10 single point with Bader charges (74 atoms, 60 k-points): 54 s on 16 vCPUs (Intel Xeon)."]}}